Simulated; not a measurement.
{"formula": "C20H8O6", "space_group": "I4_1md", "property": "orbital make-up of the electronic states", "method": {"name": "r²SCAN+rVV10, with Löwdin's projections of the states", "program": "our DFT code", "known_error": "In our tests on 61 crystals, our DFT code and VASP agreed within 0.05 eV on a centre and 1 point on a share nine times in ten, but another choice of orbitals often changes a share by 10 to 60% of itself, and typically moves a centre by 0.1 eV, or by 0.3 for an early metal's d and 0.7 for a metal's p."}, "notes": ["Our DFT code projects the states on free atoms' orbitals, made orthogonal by Löwdin's method, and our own script averages over energy, so counts and shares are approximate.", "A shell's centre is the mean energy of the middle 80% of its filled states, over all its element's atoms, and its marks are the means around their 10% and 90% points. Its count includes its share of the bonds, so a formally empty shell has one too.", "What a shell has below the lowest energy that is counted, as in the 2s bands of N, O and F, is left out, so its count can be short.", "Energies are from the valence-band top, and states are counted down to −12 eV. A shell may have gaps between its marks, so its centre is a mean and needn't be a level. Weight in a distant band can pull a mark far out, and the centre too.", "The shares of the highest filled and the lowest empty state are means over any states that are degenerate with them. Those within 0.3 eV can differ, since a flatter band nearby can outweigh that state.", "The rest of the states lies in shells that aren't named, such as most elements' outer s, or in no orbital, as between the atoms."], "caution": "The crystal's structure or ground state is in some doubt; see the notes after the results.", "values": {"filled_shells": {"C 2p": {"electrons_per_atom": 2.6, "centre_eV": -4.97, "lower_mark_eV": -9.6, "upper_mark_eV": -0.9}, "H 1s": {"electrons_per_atom": 0.7, "centre_eV": -5.58, "lower_mark_eV": -9.9, "upper_mark_eV": -3.0}, "O 2p": {"electrons_per_atom": 4.5, "centre_eV": -3.12, "lower_mark_eV": -6.4, "upper_mark_eV": -0.3}}, "shares_within_0.3_eV_of_the_valence_band_top_percent": {"O 2p": 48, "C 2p": 47, "H 1s": 2, "the rest": 4}, "shares_within_0.3_eV_of_the_conduction_band_bottom_percent": {"C 2p": 61, "O 2p": 37, "the rest": 2}, "shares_of_the_highest_filled_state_percent": {"O 2p": 49, "C 2p": 44, "H 1s": 2, "the rest": 4}, "shares_of_the_lowest_empty_state_percent": {"C 2p": 62, "O 2p": 36, "the rest": 2}}, "structure": {"cell": {"a": 10.635, "c": 12.569}, "sites": [["C", "8b", 0, 0.0629, 0], ["C", "8b", 0, 0.0631, 0.1985], ["C", "8b", 0, 0.1222, 0.3084], ["C", "8b", 0, 0.1363, 0.0995], ["C", "16c", 0.063, 0.1862, 0.717], ["C", "16c", 0.0633, 0.3876, 0.6139], ["C", "16c", 0.1356, 0.2922, 0.6716], ["H", "8b", 0, 0.1175, 0.9273], ["H", "8b", 0, 0.2243, 0.308], ["H", "16c", 0.1191, 0.1133, 0.7546], ["O", "8b", 0, 0.2513, 0.0988], ["O", "16c", 0.1991, 0.2492, 0.4357]], "relaxed_in": "r²SCAN+rVV10", "starting_structure": "a measured one from the Crystallography Open Database"}, "ground_state": {"method": "r²SCAN+rVV10", "program": "our DFT code", "energy_above_hull_meV_per_atom": 374, "magnetic_order": "none"}, "notes_on_the_results": {"notes": ["The remaining notes are on the crystal's structure and ground state.", "Its volume ends 5% smaller than in the measured structure from which it began. The calculation leaves out thermal and zero-point expansion.", "In our tests on crystals of molecules, so narrow a gap in r²SCAN+rVV10 was typically 25 to 40% narrower than HSE06's, which may itself be too narrow."]}, "run_times": {"this_property": ["Our DFT code, r²SCAN+rVV10 single point with density of states (68 atoms, 4×4×4 k-mesh, 8×8×8 k-mesh for the density of states): 4.3 min on 16 vCPUs (Intel Xeon)."]}}